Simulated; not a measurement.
{"formula": "Y3IrPd2Sn3", "space_group": "P-62m", "property": "orbital make-up of the electronic states", "method": {"name": "r²SCAN, with Löwdin's projections of the states", "program": "our DFT code", "known_error": "In our tests on 61 crystals, our DFT code and VASP agreed within 0.05 eV on a centre and 1 point on a share nine times in ten, but another choice of orbitals often changes a share by 10 to 60% of itself, and typically moves a centre by 0.1 eV, or by 0.3 for an early metal's d and 0.7 for a metal's p."}, "notes": ["Our DFT code projects the states on free atoms' orbitals, made orthogonal by Löwdin's method, and our own script averages over energy, so counts and shares are approximate.", "A shell's centre is the mean energy of the middle 80% of its filled states, over all its element's atoms, and its marks are the means around their 10% and 90% points. Its count includes its share of the bonds, so a formally empty shell has one too.", "Energies are from the Fermi level, and states are counted down to −12 eV, or −17 for Y 4d, Sn 5s and Sn 5p. A shell may have gaps between its marks, so its centre is a mean and needn't be a level. Weight in a distant band can pull a mark far out, and the centre too.", "Densities of states are of both spins, and are converged to about 5%, except beside narrow peaks and in dips. Those at the Fermi level are averaged over about 0.1 eV, so beside a steep edge they take in its tail.", "The rest of the states lies in shells that aren't named, such as most elements' outer s, or in no orbital, as between the atoms. Most metals' empty p shells aren't projected on, so their neighbours' counts and shares take in part of that weight.", "The d shell of Y is wide enough to take in part of the neighbours' states, so its weight in the filled states and at the Fermi level can be too high.", "These states are calculated without spin–orbit coupling, which would split Ir 5d and Sn 5p."], "values": {"filled_shells": {"Y 4d": {"electrons_per_atom": 2.0, "centre_eV": -2.33, "lower_mark_eV": -6.1, "upper_mark_eV": -0.3}, "Ir 5d": {"electrons_per_atom": 8.1, "centre_eV": -2.63, "lower_mark_eV": -4.5, "upper_mark_eV": -1.1}, "Pd 4d": {"electrons_per_atom": 9.3, "centre_eV": -3.37, "lower_mark_eV": -4.2, "upper_mark_eV": -2.4}, "Sn 5s": {"electrons_per_atom": 1.3, "centre_eV": -7.72, "lower_mark_eV": -9.5, "upper_mark_eV": -3.3}, "Sn 5p": {"electrons_per_atom": 2.9, "centre_eV": -2.77, "lower_mark_eV": -5.4, "upper_mark_eV": -0.4}}, "states_at_the_fermi_level_per_eV_per_atom": 0.43, "mean_states_per_eV_per_atom_in_ranges_from_the_fermi_level": {"−1.5 to 0 eV": 0.6, "−0.3 to 0 eV": 0.65, "0 to 0.3 eV": 0.36, "0 to 1.5 eV": 0.35}, "shares_at_the_fermi_level_percent": {"Y 4d": 42, "Sn 5p": 29, "Ir 5d": 7, "Pd 4d": 6, "Sn 5s": 1, "the rest": 15}, "states_at_the_fermi_level_per_eV_per_atom_of_its_element": {"Y 4d": 0.55, "Ir 5d": 0.27, "Pd 4d": 0.13, "Sn 5s": 0.011, "Sn 5p": 0.37}}, "structure": {"cell": {"a": 7.485, "c": 3.997}, "sites": [["Y", "3f", 0.4019, 0, 0], ["Ir", "1a", 0, 0, 0], ["Pd", "2d", "1/3", "2/3", 0.5], ["Sn", "3g", 0.7441, 0, 0.5]], "relaxed_in": "r²SCAN", "starting_structure": "a calculated one from the Open Quantum Materials Database"}, "ground_state": {"method": "r²SCAN", "program": "our DFT code", "energy_above_hull_meV_per_atom": 0, "magnetic_order": "none"}, "notes_on_the_results": {"notes": ["Within 1.5 eV of the Fermi level the density of states, per eV and atom and averaged over about 0.1 eV, is highest (0.93) at −0.30 eV. Within 1.5 eV of the Fermi level it is lowest (0.23) at +0.75 eV."]}, "run_times": {"this_property": ["Our DFT code, r²SCAN single point with density of states (9 atoms, 324 k-points, 1,700-point k-mesh for the density of states): 24 s on 16 vCPUs (AMD EPYC)."]}}